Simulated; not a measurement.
{"material": "amorphous Si₅₀Mg₂₇Y₂₃ oxide", "nominal_atomic_percent": {"Mg": 10.33, "O": 61.76, "Si": 19.12, "Y": 8.8}, "how_its_cells_were_made": "The learned potential PET-MAD-S 1.6 cooled 6 melts of about 99 atoms (starting temperature 3800 to 4200 K) at 83 to 93 K/ps, with its pressure corrected to DFT's, to 45% of their starting temperature, and then to 300 K in a few ps. VASP, in r²SCAN+rVV10 without spin, then relaxed each glass's atoms and volume at 0 K. Springs kept the hot anions from pairing. So fast a quench leaves more disorder than a real glass has, and the composition may really crystallise or unmix.", "cell": "Number 5 of 6. One cell's values scatter about the glass's.", "atoms_in_the_cell": {"Mg": 10, "O": 63, "Si": 19, "Y": 10}, "structure": {"method": "A learned potential's quench, last relaxed in r²SCAN+rVV10 by our DFT code.", "cubic_cell_side_angstrom": 10.933, "positions_angstrom": {"Mg": [[1.47, 10.83, 7.09], [1.23, 3.17, 2.02], [7.33, 10.2, 10.01], [0.05, 2.81, 8.25], [4.42, 7.39, 3.56], [7.1, 1.47, 3.34], [0.55, 7.6, 7.48], [9.54, 3.78, 3.53], [9.06, 6.74, 10.26], [6.17, 7.02, 9.71]], "O": [[7.34, 4.49, 6.47], [6.93, 7.49, 7.84], [10.68, 9.97, 10.79], [3.91, 6.3, 1.94], [10.79, 7.56, 9.65], [5.96, 2.69, 1.92], [2.58, 3.73, 8.78], [5.09, 1.23, 3.87], [10.46, 3.13, 10.18], [9.18, 2.14, 7.67], [7.91, 9.71, 1.04], [8.56, 0.82, 9.9], [3.65, 1.04, 1.9], [2.01, 4.61, 0.95], [0.63, 3.21, 6.4], [1.29, 1.42, 1.09], [0.31, 9.55, 8.06], [8.76, 8.97, 9.1], [3.75, 5.66, 4.86], [4.85, 8.23, 5.37], [6.04, 6.16, 3.54], [7.05, 2.92, 8.99], [3.36, 1.63, 10.33], [7.96, 2.83, 4.46], [10.22, 5.56, 0.31], [10.86, 7.82, 3.75], [6.38, 1.92, 6.35], [6.71, 0.5, 8.36], [2.14, 6.84, 8.35], [8.08, 3.95, 0.23], [4.22, 8.55, 8.02], [7.67, 10.48, 3.66], [1.12, 6.62, 5.82], [7.38, 6.97, 0.44], [7.96, 7.85, 2.7], [8.22, 9.49, 6.48], [1.53, 5.82, 3.22], [8.34, 5.36, 8.97], [3.73, 3.48, 2.99], [4.36, 5.93, 7.53], [10.18, 3.29, 1.73], [2.55, 10.13, 0.38], [6.0, 5.02, 10.22], [10.05, 10.11, 2.65], [0.68, 2.84, 3.8], [8.16, 5.13, 2.73], [1.75, 7.21, 0.9], [10.25, 5.27, 4.63], [6.02, 8.88, 10.69], [8.0, 6.84, 5.03], [2.84, 9.06, 2.94], [5.03, 10.6, 6.46], [8.48, 1.17, 1.87], [4.16, 6.97, 10.02], [2.72, 9.59, 6.13], [1.74, 0.9, 5.29], [0.21, 5.02, 8.12], [9.55, 7.37, 7.14], [5.5, 3.84, 4.92], [2.9, 3.27, 5.39], [1.58, 1.36, 8.38], [5.56, 8.48, 2.17], [4.22, 1.69, 7.91]], "Si": [[7.64, 6.45, 3.49], [2.93, 2.15, 8.84], [2.33, 5.95, 1.8], [6.92, 8.36, 1.26], [5.53, 0.96, 7.3], [7.34, 4.32, 9.7], [3.72, 7.06, 8.49], [3.96, 4.13, 4.49], [8.54, 10.56, 2.31], [4.64, 2.13, 2.61], [9.72, 4.05, 0.39], [1.38, 2.49, 5.18], [4.22, 9.16, 6.53], [2.68, 0.78, 0.58], [8.01, 1.64, 8.62], [10.47, 9.14, 9.43], [0.46, 6.4, 4.35], [8.29, 8.34, 7.56], [6.88, 3.24, 5.58]], "Y": [[10.14, 1.19, 0.41], [2.2, 4.95, 6.89], [3.94, 8.45, 0.72], [6.23, 4.88, 1.51], [9.42, 5.2, 6.79], [3.39, 10.68, 4.23], [8.96, 8.87, 4.57], [1.15, 5.59, 10.02], [5.91, 6.24, 6.0], [0.85, 8.98, 1.89]]}}, "density": {"method": "The volume that VASP's r²SCAN+rVV10 gave after the learned potential's quench.", "known_error": "It was 4% from the measured density (root mean square) in 45 oxide glasses and dense films.", "g_per_cm3": 3.4}, "thermal_conductivity": {"method": "Calculated by the harmonic theory of Allen and Feldman, in r²SCAN+rVV10 without spin, by our plane-wave PAW DFT code. That relaxed the cell's atoms again at its volume, to 0.003 eV/Å, and found its force constants by perturbation theory, at 500 eV and Γ. They were interpolated to 4×4×4 wavevectors, with the long-ranged forces of the Born charges. A mode's diffusivity sums its couplings to the others by the heat flux, and we gave that sum's delta function a Gaussian's standard deviation of 1.3 meV, which is four spacings of the lower half of the modes. The modes have Bose–Einstein statistics, and the structure is frozen at every temperature. Anharmonicity, the long free paths of sound waves, any electrons' heat and a film's interfaces are left out.", "known_error": "It usually reads low, and it failed its check on films. For about 55 bulk oxide glasses at room temperature, it gave a median 0.8 of the measured value, and 0.65 to 1.1 for eight in ten. About a quarter of those were measured as diffusivities, which we multiplied by our own heat capacities. For 19 oxide and nitride films the median was 0.8 too, but that range was 0.5 to 1.6, and it predicted the changes between one laboratory's films no better than assuming none. In–Zn and In–Ga–Zn oxides read 0.45 to 0.75, and no oxide of Hf or Zr could be checked. Other temperatures are nearly unchecked, and the cold values can be much lower still, as Si₃N₄'s was at 100 K.", "at_300_k_w_per_m_k": 0.825, "along_x_y_and_z_at_300_k_w_per_m_k": [0.792, 0.837, 0.847], "by_temperature_w_per_m_k": {"100 K": 0.406, "150 K": 0.572, "200 K": 0.687, "250 K": 0.767, "300 K": 0.825, "400 K": 0.901, "500 K": 0.947, "600 K": 0.976}}, "dielectric_response": {"method": "Perturbation theory in r²SCAN+rVV10 by our DFT code, on a shifted 2×2×2 mesh, with the ions' part from the harmonic modes at Γ. One soft mode can dominate that part in a cell.", "known_error": "These weren't themselves checked against measurements. In 356 oxide cells both constants were a median 2% above those of a method in VASP, whose static constant erred by about 25% against measured oxides. That one was 1.6 to 1.8 times too high for five of nine films with much La or Zr, and only 0.4 to 0.6 of the four highest measured constants, those of Nb₂O₅, SrTa₂O₆, LaLuO₃ and a bismuth borate.", "electronic_dielectric_constant": 2.82, "static_dielectric_constant": 8.99, "mean_born_charges_e": {"Mg": 2.05, "O": -1.84, "Si": 3.11, "Y": 3.59}}, "run_times": ["r²SCAN+rVV10 relaxation, perturbation theory with a field and Allen–Feldman sums in our DFT code (102 atoms): 461 s on 16 vCPUs (AMD EPYC)."]}